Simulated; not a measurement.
{"formula": "Sc2VPd9", "space_group": "P4/mmm", "property": "orbital make-up of the electronic states", "method": {"name": "r²SCAN, with Löwdin's projections of the states", "program": "our DFT code", "known_error": "In our tests on 61 crystals, our DFT code and VASP agreed within 0.05 eV on a centre and 1 point on a share nine times in ten, but another choice of orbitals often changes a share by 10 to 60% of itself, and typically moves a centre by 0.1 eV, or by 0.3 for an early metal's d and 0.7 for a metal's p."}, "notes": ["Our DFT code projects the states on free atoms' orbitals, made orthogonal by Löwdin's method, and our own script averages over energy, so counts and shares are approximate.", "A shell's centre is the mean energy of the middle 80% of its filled states, over all its element's atoms, and its marks are the means around their 10% and 90% points. Its count includes its share of the bonds, so a formally empty shell has one too.", "Energies are from the Fermi level, and states are counted down to −12 eV, or −17 for Sc 3d and V 3d. A shell may have gaps between its marks, so its centre is a mean and needn't be a level. Weight in a distant band can pull a mark far out, and the centre too.", "Densities of states are of both spins, and are converged to about 5%, except beside narrow peaks and in dips. Those at the Fermi level are averaged over about 0.1 eV, so beside a steep edge they take in its tail.", "The rest of the states lies in shells that aren't named, such as most elements' outer s, or in no orbital, as between the atoms. Most metals' empty p shells aren't projected on, so their neighbours' counts and shares take in part of that weight.", "The d shell of Sc is wide enough to take in part of the neighbours' states, so its weight in the filled states and at the Fermi level can be too high.", "The remaining notes are on the crystal's structure and ground state.", "r²SCAN can give a metal moments that are too large, or that the real one lacks, and can choose the wrong order."], "values": {"filled_shells": {"Sc 3d": {"electrons_per_atom": 1.7, "centre_eV": -2.69, "lower_mark_eV": -4.7, "upper_mark_eV": -0.6}, "V 3d": {"electrons_per_atom": 3.6, "centre_eV": -2.13, "lower_mark_eV": -4.7, "upper_mark_eV": -0.3}, "Pd 4d": {"electrons_per_atom": 9.3, "centre_eV": -2.92, "lower_mark_eV": -4.7, "upper_mark_eV": -1.0}}, "states_at_the_fermi_level_per_eV_per_atom": 0.43, "mean_states_per_eV_per_atom_in_ranges_from_the_fermi_level": {"−1.5 to 0 eV": 0.98, "−0.3 to 0 eV": 0.66, "0 to 0.3 eV": 0.41, "0 to 1.5 eV": 0.4}, "shares_at_the_fermi_level_percent": {"Pd 4d": 50, "V 3d": 24, "Sc 3d": 8, "the rest": 18}, "states_at_the_fermi_level_per_eV_per_atom_of_its_element": {"Sc 3d": 0.2, "V 3d": 1.25, "Pd 4d": 0.28}}, "structure": {"cell": {"a": 3.935, "c": 11.847}, "sites": [["Sc", "2g", 0, 0, 0.3335], ["V", "1a", 0, 0, 0], ["Pd", "1c", 0.5, 0.5, 0], ["Pd", "2e", 0, 0.5, 0.5], ["Pd", "2h", 0.5, 0.5, 0.3292], ["Pd", "4i", 0, 0.5, 0.1584]], "relaxed_in": "r²SCAN", "starting_structure": "a calculated one from the Alexandria database"}, "ground_state": {"method": "r²SCAN", "program": "our DFT code", "energy_above_hull_meV_per_atom": 0, "magnetic_order": "antiferromagnetic"}, "notes_on_the_results": {"notes": ["Within 1.5 eV of the Fermi level the density of states, per eV and atom and averaged over about 0.1 eV, is highest (1.33) at the lower end of that range. Within 1.5 eV of the Fermi level it is lowest (0.17) at +1.05 eV."]}, "run_times": {"this_property": ["Our DFT code, r²SCAN single point with density of states (24 atoms, 7×7×7 k-mesh, 12×12×12 k-mesh for the density of states, spin-polarised): 4.8 min on 16 vCPUs (AMD EPYC)."]}}